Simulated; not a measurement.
{"formula": "BaCu2MnBr8", "space_group": "C2/m", "property": "Bader charges", "method": {"name": "r²SCAN+U+rVV10 (U = 3 eV on Cu and 1.7 eV on Mn), with Bader's analysis of the density", "program": "our DFT code", "known_error": "In our tests on over 100 crystals, our DFT code's and VASP's mean charges of an element differed by 0.01 e in the median, and by about 0.3 e at most, in perchlorates, where our DFT code's match a calculation with all the electrons."}, "notes": ["Sites are numbered by element in the order of the structure's list, and are given only where an element's atoms differ by 0.05 e or more.", "A Bader charge is not an oxidation state: in a salt it's usually smaller, and in an alloy it also counts how the atoms share the space.", "Our own script averages the atoms' charges, and gives any maximum of the density on a bond between two like atoms of a non-metal or metalloid to those atoms.", "The remaining notes are on the crystal's structure and ground state.", "In our tests on five chlorides and bromides, the gap in r²SCAN with a U was up to 1.5 eV too narrow.", "r²SCAN+U+rVV10 can choose the wrong magnetic order, or give one to a crystal that really has none.", "Where Cu is beyond divalent, the gap and the moments can be false: r²SCAN with a U gave both to LaCuO₃, whose films are paramagnetic metals (Wang et al., arXiv:2504.07369, 2025)."], "caution": "The crystal's structure or ground state is in some doubt; see the notes after the results.", "structure": {"cell": {"a": 9.962, "b": 7.631, "c": 9.419, "beta": 91.56}, "sites": [["Ba", "2a", 0, 0, 0], ["Cu", "4i", 0.3574, 0, 0.7269], ["Mn", "2c", 0, 0, 0.5], ["Br", "4i", 0.2586, 0, 0.4999], ["Br", "4i", 0.3211, 0, 0.9716], ["Br", "8j", -0.0004, 0.2367, 0.7108]], "relaxed_in": "r²SCAN+U+rVV10 (U = 3 eV on Cu and 1.7 eV on Mn)", "starting_structure": "a calculated one from the Alexandria database"}, "values": {"mean_charges_e": {"Ba": 1.6, "Cu": 0.78, "Mn": 1.38, "Br": -0.57}, "charges_of_unlike_sites_e": {"Br1": -0.49, "Br2": -0.59, "Br3": -0.59}, "mean_basin_volumes_Å3": {"Ba": 28.8, "Cu": 14.5, "Mn": 11.8, "Br": 35.7}}, "ground_state": {"method": "r²SCAN+U+rVV10", "program": "our DFT code", "energy_above_hull_meV_per_atom": 104, "magnetic_order": "ferrimagnetic", "kind_of_order_is_decided_in_this_method": false}, "notes_on_the_results": {"notes": ["The remaining notes are on the crystal's structure and ground state.", "The magnetic order is undecided, since the lowest states are too close to rank with confidence."]}, "run_times": {"this_property": ["Our DFT code, r²SCAN+U+rVV10 single point with Bader charges (12 atoms, 100 k-points, spin-polarised): 83 s on 16 vCPUs (Intel Xeon)."]}}